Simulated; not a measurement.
{"formula": "RbLiY2Se4", "space_group": "Cmcm", "property": "refractive index and optical absorption", "method": {"name": "r²SCAN+rVV10 by independent particles, moved to HSE06's gap, without excitons, local fields, phonons or spin–orbit coupling", "program": "dft", "known_error": "In our tests on 54 crystals with direct gaps over 1.2 eV, it missed the refractive index measured below the gap by 3% on average, while Abbe numbers were about a quarter too high, and absorption near the edge was often only half the measured."}, "notes": ["The onsets share the error of HSE06's gap. In our tests on 150 semiconductors to which it gave 1 to 4 eV, HSE06 missed the measured gap by 0.3 eV on average, and was up to about 1 eV too narrow in ionic ones.", "Coordinates of k are in the reciprocal axes of the conventional cell.", "The remaining notes are on the crystal's structure and ground state.", "The gap in r²SCAN+rVV10 is typically 20 to 30% too narrow, by our tests."], "structure": {"cell": {"a": 4.181, "b": 14.001, "c": 14.512}, "sites": [["Rb", "4c", 0, 0.1087, 0.25], ["Li", "4c", 0, 0.8316, 0.25], ["Y", "8f", 0, 0.3659, 0.0615], ["Se", "4a", 0, 0, 0], ["Se", "4c", 0, 0.4242, 0.25], ["Se", "8f", 0, 0.2636, 0.6073]], "relaxed_in": "r²SCAN+rVV10", "starting_structure": "a calculated one from the Alexandria database"}, "values": {"refractive_index_at_long_wavelengths": 2.35, "electronic_permittivity": 5.53, "refractive_index_at_589_nm": 2.51, "refractive_index_at_589_nm_by_polarisation": {"along a": 2.55, "along b": 2.48, "along c": 2.51}, "birefringence_at_long_wavelengths": 0.05, "birefringence_at_589_nm": 0.075, "abbe_number": null, "onset_of_direct_absorption_at_1_per_μm_eV": 2.8, "onset_above_band_gap_eV": 0.44, "onset_of_direct_absorption_at_10_per_μm_eV": 3.55, "direct_absorption_at_589_nm_per_μm": 0, "efficiency_of_an_ideal_solar_cell_0.5_μm_thick_by_direct_absorption_percent": 6.3}, "ground_state": {"method": "r²SCAN+rVV10", "program": "dft", "energy_above_hull_meV_per_atom": 19, "magnetic_order": "none"}, "notes_on_the_results": {"notes": ["Every transition is moved up by 0.48 eV, which makes the least direct gap 2.50 eV, as in HSE06. The band gap in HSE06 is 2.36 eV, and without phonons nothing is absorbed between the two.", "The transition across r²SCAN+rVV10's least direct gap, at a point near k = (0, 1, 0.33), is forbidden or nearly so: its Kane energy 2|p|²/m is under 0.01 eV. The first transition at that point whose mean Kane energy is 1 eV or more lies 0.76 eV higher.", "Some polarisation reaches 1 per μm at 2.78 eV, and at 3.26 eV all of them do, a spread of 0.48 eV. By axis, it is first reached at 2.78 eV along a, 2.86 eV along b and 3.26 eV along c.", "Up to 10 eV, the mean ε₂, smoothed by 0.1 eV, has peaks of 8.4 at 4.4 eV and 6.7 at 7.7 eV.", "The mean index rises by 0.1565 from 656 to 486 nm, for an Abbe number of 9.7, which doesn't count, since the crystal absorbs at or near those wavelengths.", "Sunlight (AM1.5G) offers 8.0 mA/cm² above the band gap of 2.36 eV, of which a film 500 nm thick on a mirror, with no reflection at its front, absorbs 3.3 by direct transitions. With only the radiative loss of a perfect absorber with that gap, a film's efficiency would be 6.3%.", "Spin–orbit coupling, which is left out, narrows the band gap by 0.14 eV, but hardly changes the least direct one."]}, "run_times": {"this_property": ["HSE06 single point with band energies (16 atoms, 24 k-points, bands at 4 k-points): 43 s on 16 vCPUs (Intel Xeon).", "r²SCAN+rVV10 single point with independent-particle optics (16 atoms, 48 k-points, 24-point k-mesh for the optics, 195 bands, k·p interpolation between the k-points): 3.0 min on 4 vCPUs (Intel Xeon).", "r²SCAN+rVV10 single point with independent-particle optics (16 atoms, 48 k-points, 1 k-point for the optics, 49 empty bands): 64 s on 4 vCPUs (Intel Xeon).", "Together these used 28 vCPU-minutes."]}}